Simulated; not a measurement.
{"formula": "Bi(HSeO3)(SeO3)", "space_group": "Cmc2_1", "property": "electric field gradients and quadrupole couplings", "method": {"name": "r²SCAN+rVV10", "program": "dft", "known_error": "In our tests on 74 crystals, 83 quadrupole couplings of various elements lay typically 10% from the measured ones, and within 25% four times in five, though small ones can be far off."}, "notes": ["The gradients are for atoms at rest. Vzz is the tensor's principal value of largest size. A coupling is the size of eQVzz/h, for the isotope's tabulated quadrupole moment Q (Stone, IAEA, INDC(NDS)-0833, 2021, and for Bi arXiv:2503.19488). A site's number counts its element's sites in the structure's order. The gradients are calculated with harder PAW data than usual, which can change the gradients at elements other than Bi by about a tenth.", "Spin–orbit coupling is left out, which can move the gradients at and beside Bi. In our tests it moved some heavy elements' by next to nothing, and Bi's in Bi₂Se₃ by over half.", "Our tests had no ²H. Where water or a CH₃, NH₃ or NH₄ group turns, a measured coupling is an average, and can be far smaller.", "The remaining notes are on the crystal's structure and ground state.", "Without spin–orbit coupling, a wide gap in r²SCAN+rVV10 of an oxide of Bi is typically within about 10% of the measured edge of absorption.", "With spin–orbit coupling a gap in r²SCAN+rVV10 is usually too narrow, so it needn't be nearer the real one than the gap without."], "caution": "Some of these results are doubtful; see the notes after them.", "structure": {"cell": {"a": 5.704, "b": 6.706, "c": 17.17}, "sites": [["Bi", "4a", 0, -0.0634, 0], ["H", "4a", 0, 0.2844, 0.2859], ["Se", "4a", 0, 0.3576, 0.1072], ["Se", "4a", 0, 0.5528, 0.3684], ["O", "4a", 0, 0.2602, 0.0119], ["O", "4a", 0, 0.4268, 0.2756], ["O", "8b", 0.2289, 0.4317, 0.4084], ["O", "8b", 0.2296, 0.4848, 0.5952]], "relaxed_in": "r²SCAN+rVV10", "starting_structure": "a calculated one from the Materials Cloud three-dimensional crystals database, as copied in the data set Massive Atomic Diversity"}, "values": {"sites": {"Bi": {"Vzz_1e21_V_per_m2": -40.9, "asymmetry": 0.13, "Vzz_axis": "towards a neighbouring O", "isotope": "209Bi", "quadrupole_coupling_size_MHz": 417, "highest_NQR_line_MHz": 69.4}, "H": {"Vzz_1e21_V_per_m2": 4.1, "asymmetry": 0.11, "isotope": "2H", "quadrupole_coupling_size_MHz": 0.283, "highest_NQR_line_MHz": 0.221}, "Se1": {"Vzz_1e21_V_per_m2": -36.4, "asymmetry": 0.28}, "Se2": {"Vzz_1e21_V_per_m2": -39.1, "asymmetry": 0.47}, "O1": {"Vzz_1e21_V_per_m2": 12.9, "asymmetry": 0.61, "isotope": "17O", "quadrupole_coupling_size_MHz": 8.01, "highest_NQR_line_MHz": 2.26}, "O2": {"Vzz_1e21_V_per_m2": -15.1, "asymmetry": 0.86, "isotope": "17O", "quadrupole_coupling_size_MHz": 9.37, "highest_NQR_line_MHz": 2.54}, "O3": {"Vzz_1e21_V_per_m2": 13.7, "asymmetry": 0.28, "isotope": "17O", "quadrupole_coupling_size_MHz": 8.46, "highest_NQR_line_MHz": 2.5}, "O4": {"Vzz_1e21_V_per_m2": 13.1, "asymmetry": 0.5, "isotope": "17O", "quadrupole_coupling_size_MHz": 8.11, "highest_NQR_line_MHz": 2.33}}}, "ground_state": {"method": "r²SCAN+rVV10", "program": "dft", "energy_above_hull_meV_per_atom": 49, "magnetic_order": "none"}, "notes_on_the_results": {"notes": ["Among the atoms of Bi, Vzz lies along 2 different directions.", "By Löwdin's projections, Bi's p orbital along the axis of Vzz holds 0.59 electrons, and the two across it 0.48 each on average. These counts move charge from anions to cations, so they compare only between sites with like neighbours, and to about 0.03 electron. In our tests an imbalance of under 0.2 electron followed the gradient poorly.", "Where the asymmetry is near 1, Vzz's sign and axis say little.", "The remaining notes are on the crystal's structure and ground state.", "The crystal's relaxation moved far from the starting structure.", "Another structure of this formula, in space group Cc, lies 22 meV per atom below the crystal."]}, "run_times": {"this_property": ["r²SCAN+rVV10 single point with electric field gradients (20 atoms, 144 k-points, 800 eV cutoff): 24 s on 16 vCPUs (AMD EPYC).", "r²SCAN+rVV10 single point (20 atoms, 144 k-points): 18 s on 16 vCPUs (AMD EPYC).", "Together these used 11 vCPU-minutes."]}}